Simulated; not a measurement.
{"formula": "Li6O(PO4)Cl", "space_group": "F-43m", "property": "infrared spectrum", "method": {"name": "r²SCAN, from the harmonic vibrations at Γ and the Born charges", "program": "dft", "known_error": "In our tests of r²SCAN on 200 measured infrared and Raman lines of 41 crystals, half of the frequencies were within 1.6% and nine in ten within 7%, soft ones worst, but no intensity was compared with a measurement."}, "notes": ["By symmetry, the optical modes are 2A1 + 2E, seen in Raman spectra alone; 7T2, seen in both Raman and infrared spectra; and 3T1, seen in neither.", "Only a few kinds of bond are examined in naming a mode's motion, so it may also stretch others.", "The lines are at their harmonic, transverse frequencies, and a negative one is imaginary. Stability away from Γ wasn't calculated. Intensities are areas, averaged over directions and for a mole of the formula as it's written. A relative one has the largest as 100, and is null where symmetry forbids the line. Only the main shares of the kinetic energy are given.", "The remaining notes are on the crystal's structure and ground state.", "The gap in r²SCAN is typically 20 to 30% too narrow, by our tests."], "caution": "Some of these results are doubtful; see the notes after them.", "values": {"infrared_active_lines": 7, "strongest_line_cm-1": null, "as_calculated_for_the_unstable_structure": {"strongest_line_cm-1": 530, "its_intensity_km_per_mol": 2831, "total_intensity_km_per_mol": 6347, "highest_polar_longitudinal_frequency_cm-1": 1094, "lines": [{"frequency_cm-1": -99, "symmetry": "T1", "relative_intensity": null, "raman_active": false, "kinetic_energy": "Li 97%"}, {"frequency_cm-1": 66, "symmetry": "T2", "relative_intensity": 26, "raman_active": true, "kinetic_energy": "Cl 65%, Li 31%"}, {"frequency_cm-1": 222, "symmetry": "T1", "relative_intensity": null, "raman_active": false, "kinetic_energy": "O 82%, Li 18%", "motion": "turns PO₄ groups"}, {"frequency_cm-1": 229, "symmetry": "T2", "relative_intensity": 12, "raman_active": true, "kinetic_energy": "Li 39%, O 29%, P 19%"}, {"frequency_cm-1": 371, "symmetry": "T2", "relative_intensity": 17, "raman_active": true, "kinetic_energy": "O 49%, Li 46%"}, {"frequency_cm-1": 378, "symmetry": "E", "relative_intensity": null, "raman_active": true, "kinetic_energy": "Li 72%, O 28%"}, {"frequency_cm-1": 497, "symmetry": "T1", "relative_intensity": null, "raman_active": false, "kinetic_energy": "Li 85%"}, {"frequency_cm-1": 505, "symmetry": "T2", "relative_intensity": 0, "raman_active": true, "kinetic_energy": "Li 51%, O 44%"}, {"frequency_cm-1": 513, "symmetry": "E", "relative_intensity": null, "raman_active": true, "kinetic_energy": "O 72%, Li 28%", "motion": "bends PO₄ groups"}, {"frequency_cm-1": 530, "symmetry": "T2", "relative_intensity": 100, "raman_active": true, "kinetic_energy": "Li 68%, O 32%"}, {"frequency_cm-1": 618, "symmetry": "A1", "relative_intensity": null, "raman_active": true, "kinetic_energy": "Li 100%"}, {"frequency_cm-1": 638, "symmetry": "T2", "relative_intensity": 0, "raman_active": true, "kinetic_energy": "O 46%, Li 42%", "motion": "bends PO₄ groups"}, {"frequency_cm-1": 938, "symmetry": "A1", "relative_intensity": null, "raman_active": true, "kinetic_energy": "O 100%", "motion": "stretches P–O symmetrically"}, {"frequency_cm-1": 1040, "symmetry": "T2", "relative_intensity": 69, "raman_active": true, "kinetic_energy": "O 54%, P 45%", "motion": "stretches P–O antisymmetrically"}]}}, "structure": {"cell": {"a": 8.207}, "sites": [["Li", "24f", 0.2334, 0, 0], ["P", "4c", 0.25, 0.25, 0.25], ["O", "4a", 0, 0, 0], ["O", "16e", 0.3586, 0.3586, 0.3586], ["Cl", "4d", 0.75, 0.75, 0.75]], "relaxed_in": "r²SCAN", "starting_structure": "a calculated one from the Materials Project"}, "ground_state": {"method": "r²SCAN", "program": "dft", "energy_above_hull_meV_per_atom": 5, "magnetic_order": "none"}, "notes_on_the_results": {"notes": ["No line or strength counts as a value, since the structure is unstable.", "The Born charges, as means over directions and each element's atoms, are 1.04 for Li, 3.12 for P, −1.64 for O and −1.17 for Cl. A line's dipole needn't follow from the mean Born charges, since their principal values run from −2.07 to −1.36 for O. A flat surface's strongest phonon polariton, at which the permittivity is −1, lies at 619 cm⁻¹.", "An imaginary frequency means that in r²SCAN the crystal would distort along that vibration. Moving the atoms along the vibration at 99i cm⁻¹ would lower the space group to I-4, R3 or Cm, or further, depending on how its components are combined."]}, "run_times": {"this_property": ["r²SCAN DFPT Γ-point phonons, permittivity and Born charges with their ground state (13 atoms, 4×4×4 k-mesh, further k-points of its own for the field's response): 55 s on 4 vCPUs (Intel Xeon)."]}}